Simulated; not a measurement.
{"formula": "Mg4ZnGa", "space_group": "R-3m", "property": "Bader charges", "method": {"name": "r²SCAN, with Bader's analysis of the density", "program": "our DFT code", "known_error": "In our tests on over 100 crystals, our DFT code's and VASP's mean charges of an element differed by 0.01 e in the median, and by about 0.3 e at most, in perchlorates, where our DFT code's match a calculation with all the electrons."}, "notes": ["A Bader charge is not an oxidation state: in a salt it's usually smaller, and in an alloy it also counts how the atoms share the space.", "Our own script averages the atoms' charges, and gives any maximum of the density on a bond between two like atoms of a non-metal or metalloid to those atoms.", "Electrons between the atoms, as in an electride, count as an atom's unless the density has a maximum there."], "values": {"mean_charges_e": {"Mg": 1.4, "Zn": -2.69, "Ga": -2.91}, "mean_basin_volumes_Å3": {"Mg": 9.0, "Zn": 47.4, "Ga": 49.9}}, "structure": {"cell": {"a": 4.542, "c": 22.373}, "sites": [["Mg", "6c", 0, 0, 0.1252], ["Mg", "6c", 0, 0, 0.3755], ["Zn", "3a", 0, 0, 0], ["Ga", "3b", 0, 0, 0.5]], "relaxed_in": "r²SCAN", "starting_structure": "a calculated one from the Alexandria database"}, "ground_state": {"method": "r²SCAN", "program": "our DFT code", "energy_above_hull_meV_per_atom": 99, "magnetic_order": "none"}, "run_times": {"this_property": ["Our DFT code, r²SCAN single point with Bader charges (6 atoms, 864 k-points): 30 s on 4 vCPUs (Intel Xeon)."]}}